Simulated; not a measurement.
{"formula": "CsBaHgF6", "space_group": "Imma", "property": "electric field gradients and quadrupole couplings", "method": {"name": "r²SCAN", "program": "dft", "known_error": "These runs use the DFT code's usual PAW data, as the ground state did."}, "notes": ["The gradients are for atoms at rest. Vzz is the tensor's principal value of largest size. A coupling is the size of eQVzz/h, for the isotope's tabulated quadrupole moment Q (Stone, IAEA, INDC(NDS)-0833, 2021). A site's number counts its element's sites in the structure's order.", "Spin–orbit coupling is left out, which can move the gradients at and beside Hg. In our tests it moved some heavy elements' by next to nothing, and Bi's in Bi₂Se₃ by over half.", "We haven't compared a gradient at Hg with measurement, so the known error doesn't cover it.", "The gradients are those of the magnetic state, whose order, uneven filling of the orbitals or slight distortion can give a site a gradient or an asymmetry that the structure's symmetry forbids. Where it makes a site's atoms differ, the largest is given. An NQR line leaves out the hyperfine field of that order, which would split it.", "The remaining notes are on the crystal's structure and ground state.", "r²SCAN can choose the wrong magnetic order, or give one to a crystal that really has none."], "caution": "Some of these results are doubtful; see the notes after them.", "values": {"sites": {"Cs": {"Vzz_1e21_V_per_m2": 5.35, "asymmetry": 0.99, "isotope": "133Cs", "quadrupole_coupling_size_MHz": 0.443, "highest_NQR_line_MHz": 0.085}, "Ba": {"Vzz_1e21_V_per_m2": -13.3, "asymmetry": 0.41, "isotope": "137Ba", "quadrupole_coupling_size_MHz": 75.8, "highest_NQR_line_MHz": 38.9}, "Hg": {"Vzz_1e21_V_per_m2": -9.49, "asymmetry": 0.42, "Vzz_axis": "at 64° to its shortest bond (to F)", "isotope": "201Hg", "quadrupole_coupling_size_MHz": 88.8, "highest_NQR_line_MHz": 45.7}, "F1": {"Vzz_1e21_V_per_m2": 2.78, "asymmetry": 0.94}, "F2": {"Vzz_1e21_V_per_m2": 0.66, "asymmetry": 0.11}, "F3": {"Vzz_1e21_V_per_m2": 17.4, "asymmetry": 0.07}}}, "structure": {"cell": {"a": 8.315, "b": 8.453, "c": 10.872}, "sites": [["Cs", "4e", 0, 0.25, 0.655], ["Ba", "4c", 0.25, 0.25, 0.25], ["Hg", "4a", 0, 0, 0], ["F", "4e", 0, 0.25, 0.1005], ["F", "4e", 0, 0.25, 0.3849], ["F", "16j", 0.1759, 0.0381, 0.8666]], "relaxed_in": "r²SCAN", "starting_structure": "a calculated one from the Alexandria database"}, "ground_state": {"method": "r²SCAN", "program": "dft", "energy_above_hull_meV_per_atom": 29, "magnetic_order": "antiferromagnetic"}, "notes_on_the_results": {"notes": ["Where the asymmetry is near 1, Vzz's sign and axis say little.", "The remaining notes are on the crystal's structure and ground state.", "At its size, the gap in r²SCAN is typically 20 to 40% too narrow, by our tests, and can be under half the real one."]}, "run_times": {"this_property": ["r²SCAN single point with electric field gradients (18 atoms, 5×5×5 k-mesh, spin-polarised): 49 s on 4 vCPUs (Intel Xeon)."]}}